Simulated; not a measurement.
{"formula": "CaAg2SiS4", "space_group": "I222", "property": "relaxed structure and formation energy", "method": {"name": "r²SCAN", "program": "dft", "known_error": "On compounds other than oxides and halides in our tests, it missed measured formation enthalpies by 0.06 eV per atom and volumes by 1.6% on average. Its competing phases and elements may have used any of our builds. Put on one zero, their energies agreed within 0.13 meV per atom in nine of ten, but about one magnetic run in fifty ended in another state."}, "notes": ["A learned potential took the relaxation's first steps, and DFT finished it. No distortion of lower symmetry was looked for, except any that an order of spins or orbitals brings, so the crystal may be unstable against one.", "The hull is built from a list of measured and predicted phases of these elements, in the same method. Most of those were relaxed by a learned potential and then loosely by DFT, which in a few left the potential's cell as it was.", "In our tests the cohesive energies of 22 transition metals missed by 0.4 eV per atom on average, and a compound carries its elements' errors in proportion.", "The formation energy is relative to fcc Ag, fcc Ca, diamond Si and orthorhombic S₈.", "Our list of phases has no other structure of this formula, so none was compared.", "r²SCAN puts Cu's and Ag's filled d levels too high, so such a compound's gap is typically 0.6 to 1.1 eV too narrow, and can close."], "values": {"formation_energy_eV_per_atom": -0.954, "energy_above_hull_meV_per_atom": 32, "cohesive_energy_eV_per_atom": 3.99, "band_gap_eV": 0.92, "gap_is_direct": false, "least_direct_gap_eV": 1.41, "density_g_per_cm3": 4.03, "volume_Å3_per_atom": 21.24, "magnetic_order": "none", "dimensions_of_bonding": 3, "is_polar": false, "nearest_neighbours_Å": {"Si–S": 2.13, "Ag–S": 2.52, "Ca–S": 2.9}, "neighbours": {"Ag": "4 S (2 at 2.52 and 2 at 2.71 Å) and 1 Ag at 3.01 Å [AgS₄, with angles of 91, 93, 145 and 167°]", "Ca": "8 S (4 at 2.90 and 4 at 3.39 Å) [CaS₈ triangular dodecahedron]", "Si": "4 S at 2.13 Å [SiS₄ tetrahedron]", "S": "1 Si at 2.13 Å, 2 Ag at 2.52 and 2.71 Å and 2 Ca at 2.90 and 3.39 Å"}, "shortest_distances_of_other_pairs_Å": {"Ca–Si": 3.55, "Ag–Si": 3.73, "Ag–Ca": 3.82}, "lowest_mixture_of_other_formulas": [{"formula": "Ca2SiS4", "space_group": "Pnma", "share_of_atoms": 0.438, "formation_energy_eV_per_atom": -1.772, "structure_is_from": "the Materials Project"}, {"formula": "Ag10Si3S11", "space_group": "P-1", "share_of_atoms": 0.429, "formation_energy_eV_per_atom": -0.4, "structure_is_from": "the Materials Project"}, {"formula": "Ag8SiS6", "space_group": "Pna2_1", "share_of_atoms": 0.134, "formation_energy_eV_per_atom": -0.295, "structure_is_from": "the Materials Project"}], "energy_above_that_mixture_meV_per_atom": 32}, "structure": {"cell": {"a": 6.815, "b": 7.096, "c": 7.027}, "sites": [["Ag", "4g", 0, 0.2876, 0], ["Ca", "2b", 0.5, 0, 0], ["Si", "2c", 0, 0, 0.5], ["S", "8k", 0.1801, 0.1734, 0.3242]], "relaxed_in": "r²SCAN", "before_relaxation": {"source": "a calculated one, made by putting other elements into a structure from the Materials Project or the Crystallography Open Database and relaxing it with the learned potential PET-OMat", "space_group": "I222", "cell": {"a": 6.826, "b": 7.125, "c": 7.134}, "sites": [["Ag", "4g", 0, 0.2905, 0], ["Ca", "2b", 0.5, 0, 0], ["Si", "2c", 0, 0, 0.5], ["S", "8k", 0.1811, 0.1754, 0.3272]]}}, "notes_on_the_results": {"notes": ["Through its 4 S, Ag shares edges with 4 Ca, and corners with 4 Ag (Ag–S–Ag 140°) and 4 Si. Through its 8 S, Ca shares edges with 8 Ag and 2 Si, and corners with 8 Ca and 4 Si. Through its 4 S, Si shares edges with 2 Ca, and corners with 8 Ag and 4 Ca.", "No moments survive from a start with parallel spins.", "The band gap is indirect, from the zone-boundary point k = (0, 1, 0) to Γ. The least direct gap lies at the zone-boundary point k = (0, 1, 0). Here k is in the reciprocal axes of the conventional cell."]}, "run_times": {"relaxation_and_ground_state": ["The learned potential PET-MAD, first guess at the structure, which DFT may not use (8 atoms): 10 s on 4 vCPUs (AMD EPYC).", "r²SCAN single point, 2 runs (8 atoms): 11 s (4×4×4 k-mesh, spin-polarised) and 14 s (6×6×6 k-mesh) on 4 vCPUs (AMD EPYC).", "r²SCAN relaxation (8 atoms, 108 k-points, 5 steps): 20 s on 4 vCPUs (AMD EPYC).", "r²SCAN single point with band energies (8 atoms, 5×5×5 k-mesh, bands at 153 k-points): 13 s on 16 vCPUs (AMD EPYC).", "r²SCAN single point with band energies, 2 runs (8 atoms, 5×5×5 k-mesh): 10 s (bands at 29 k-points) and 13 s (bands at 17 k-points) on 4 vCPUs (AMD EPYC).", "Together these used 8.7 vCPU-minutes."]}}